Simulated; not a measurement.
{"formula": "Fr5AmO6", "space_group": "C2/m", "property": "band gap", "method": {"name": "HSE06, without phonons or spin–orbit coupling", "program": "our DFT code", "known_error": "We have no test on such magnets, and in our tests on four magnetic dioxides of actinides HSE06 missed the measured gap by 0.3 eV on average."}, "notes": ["The least direct gap is taken within one spin.", "With americium this gap may depend on the code: in our one test, of its diiodide, VASP's was 0.4 eV narrower than our DFT code's.", "Spin–orbit coupling, which is left out, splits a partly filled f shell, and may change this gap markedly.", "Coordinates of k are in the reciprocal axes of the conventional cell.", "The remaining notes are on the crystal's structure and ground state.", "Nearly all the compounds of Am and Fr from which the hull is built are copies of like elements' compounds, so a missing competing phase is likelier than usual.", "A partly filled 5f shell has several states in r²SCAN, and a calculation can end in one that is up to 0.1 eV per atom above the lowest, with another gap and another ranking of the magnetic orders. In our tests against measurement, r²SCAN bound trivalent americium too weakly, by about 0.8 eV for each Am atom, and tetravalent by 0.4. So it can make americium divalent where it really isn't.", "The ground state's moments on americium are the spins alone, without the orbital moments that spin–orbit coupling brings. In trivalent americium, the usual kind, the orbital moment cancels the spin, so americium may really have no moment.", "r²SCAN puts the filled 5f levels of americium too high and the empty ones too low, so the real gap may be much wider than r²SCAN's, as it was by 1.5 to 2 eV in our tests of three dioxides.", "r²SCAN can choose the wrong magnetic order, or give one to a crystal that really has none."], "caution": "The crystal's structure or ground state is in some doubt; see the notes after the results.", "structure": {"cell": {"a": 7.225, "b": 12.658, "c": 6.984, "beta": 109.22}, "sites": [["Fr", "2a", 0, 0, 0], ["Fr", "4g", 0, 0.3375, 0], ["Fr", "4h", 0, 0.1665, 0.5], ["Am", "2d", 0, 0.5, 0.5], ["O", "4i", 0.3317, 0, 0.6905], ["O", "8j", 0.1727, 0.3887, 0.6766]], "relaxed_in": "r²SCAN", "starting_structure": "a guess, made by putting other elements into another crystal's structure, with its cell estimated from like compounds, by learned potentials and a fit to DFT's volumes"}, "values": {"band_gap_eV": 1.82, "gap_type": "indirect", "valence_top_at": "zone-boundary point k = (0, 1, 0)", "conduction_bottom_at": "zone-boundary point k = (0, 0, 0.5)", "least_direct_gap_eV": 1.95, "least_direct_gap_at": "zone-boundary point k = (0, 1, 0)", "band_gap_with_spin_orbit_eV": null}, "ground_state": {"method": "r²SCAN", "program": "our DFT code", "energy_above_hull_meV_per_atom": 0, "band_gap_eV": 0.46, "band_gap_with_spin_orbit_eV": 1.22, "magnetic_order": "ferromagnetic", "kind_of_order_is_decided_in_this_method": false}, "notes_on_the_results": {"notes": ["Both edges belong to the majority spin.", "HSE06's result is from a start with a U on the d or f orbitals (but none in the result), which ends 40 meV per atom below the usual start, with no atom moved.", "HSE06 with spin–orbit coupling isn't set up here for magnets. The change that the coupling makes in r²SCAN would leave a gap of 2.57 eV, but what it does to this partly filled shell there needn't hold in HSE06.", "The remaining notes are on the crystal's structure and ground state.", "The magnetic order is undecided, since the lowest states are too close to rank with confidence.", "The gap depends on the order: in r²SCAN and on the same k-points, another state, with opposed spins and no net moment, has a gap that is 0.08 eV wider.", "Spin–orbit coupling takes the ground state's largest spin moment from 2.49 to 0.22 μB."]}, "run_times": {"this_property": ["Our DFT code, HSE06 single point with band energies, 2 runs (12 atoms, 3×3×3 k-mesh, bands at 9 k-points, spin-polarised): 15 to 23 min each on 32 vCPUs (Intel Xeon).", "Our DFT code, PBEsol+U single point, 5 runs (12 atoms, 12 k-points, spin-polarised): 25 to 38 s each on 4 vCPUs (Intel Xeon), summing to 2.6 min.", "Our DFT code, PBEsol+U search for the lowest filling of the orbitals (12 atoms, 12 k-points, spin-polarised, light settings): 91 s on 4 vCPUs (Intel Xeon).", "Our DFT code, HSE06 single point (12 atoms, 3×3×3 k-mesh, spin-polarised): 9.8 min on 16 vCPUs (Intel Xeon).", "Together these used 23 vCPU-hours."]}}